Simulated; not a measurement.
{"series": "Monolayers of SnS's type, with Sn and X above, Sn and Te below", "what_changes": "the element X", "about": "These values are gathered from the members' own records, and the series may have further members that aren't given here. A pair of members is compared in the methods that have both. The methods disagree on it if two put it in opposite orders, each by more than any stated margin, and it's otherwise too close to tell if one is within that margin. Signs are counted likewise. A percentage is null where the mean size is within the margin. Agreement between methods doesn't show that they're right.", "quantities": [{"quantity": "the size of the polarisation along x, in pC/m", "methods_and_checks": ["Plane-wave PAW DFT in VASP, for free-standing layers with static nuclei, each in its method's own structure. Any values in HSE06 or the RPA are instead single points on the r²SCAN+rVV10 structures. Each layer's type of structure is assumed, and it may never have been made in that form. The layer has two puckered planes, in a rectangular cell of 4 atoms. Its polar shift is the metals' along x (armchair), against the chalcogens that they face across the layer. The barrier is the top of the path over the polar form, with that form's lattice held. A free lattice could instead turn its polar axis by way of the form with the shift along the diagonal, which lies far lower. Polarisations, energies and gaps weren't checked against measurements. r²SCAN+rVV10's polar displacements are 21% off those measured in bulk crystals."], "members": [{"member": "SnTe", "note": "In r²SCAN+rVV10 and r²SCAN its energies are single points with 20×20 k-points, which is finer than in most cases. Its HSE06 values are at 500 eV and 10×10 k-points, which is finer than in most cases.", "r²SCAN+rVV10": 224.0, "r²SCAN": 269.0, "PBEsol": 0.0, "LDA": 0.0}, {"member": "Sn₂STe (Sn and S above, Sn and Te below)", "note": "In LDA its energies are single points with 20×20 k-points, which is finer than in most cases. Its own record lists a doubt.", "r²SCAN+rVV10": 336.0, "r²SCAN": 365.0, "PBEsol": 250.0, "LDA": 254.0}, {"member": "Sn₂SeTe (Sn and Se above, Sn and Te below)", "note": "In PBEsol and LDA its energies are single points with 20×20 k-points, which is finer than in most cases.", "r²SCAN+rVV10": 291.0, "r²SCAN": 323.0, "PBEsol": 172.0, "LDA": 171.0}], "agreement": {"margin": 2.0, "all methods": {"on_each_member's_sign": {"agree": 2, "disagree": 0, "too_close_to_tell": 1}, "on_each_pair's_order": {"agree": 3, "disagree": 0}}, "r²SCAN against r²SCAN+rVV10": {"on_each_member's_sign": {"agree": 3, "disagree": 0}, "on_each_pair's_order": {"agree": 3, "disagree": 0}, "mean_difference": 35.3, "mean_absolute_difference_as_percent_of_the_mean_size": 12.5, "mean_absolute_difference_in_changes_between_members_as_percent_of_their_mean_size": 14.3}, "PBEsol against r²SCAN+rVV10": {"on_each_member's_sign": {"agree": 2, "disagree": 0, "too_close_to_tell": 1}, "on_each_pair's_order": {"agree": 3, "disagree": 0}, "mean_difference": -143.0, "mean_absolute_difference_as_percent_of_the_mean_size": 50.4, "mean_absolute_difference_in_changes_between_members_as_percent_of_their_mean_size": 123.2}, "LDA against r²SCAN+rVV10": {"on_each_member's_sign": {"agree": 2, "disagree": 0, "too_close_to_tell": 1}, "on_each_pair's_order": {"agree": 3, "disagree": 0}, "mean_difference": -142.0, "mean_absolute_difference_as_percent_of_the_mean_size": 50.1, "mean_absolute_difference_in_changes_between_members_as_percent_of_their_mean_size": 126.8}}}, {"quantity": "the barrier to uniform reversal with the lattice held, in meV per cell"}, {"quantity": "the energy with no polar shift over the polar form's, on that form's lattice, in meV per cell", "methods_and_checks": ["Plane-wave PAW DFT in VASP, for free-standing layers with static nuclei, each in its method's own structure. Any values in HSE06 or the RPA are instead single points on the r²SCAN+rVV10 structures. Each layer's type of structure is assumed, and it may never have been made in that form. The layer has two puckered planes, in a rectangular cell of 4 atoms. Its polar shift is the metals' along x (armchair), against the chalcogens that they face across the layer. The barrier is the top of the path over the polar form, with that form's lattice held. A free lattice could instead turn its polar axis by way of the form with the shift along the diagonal, which lies far lower. Polarisations, energies and gaps weren't checked against measurements. r²SCAN+rVV10's polar displacements are 21% off those measured in bulk crystals."], "members": [{"member": "SnTe", "note": "In r²SCAN+rVV10 and r²SCAN its energies are single points with 20×20 k-points, which is finer than in most cases. Its HSE06 values are at 500 eV and 10×10 k-points, which is finer than in most cases.", "r²SCAN": 38.12, "PBEsol": 0.0, "LDA": 0.0}, {"member": "Sn₂STe (Sn and S above, Sn and Te below)", "note": "In LDA its energies are single points with 20×20 k-points, which is finer than in most cases. Its own record lists a doubt.", "r²SCAN+rVV10": 263.5, "r²SCAN": 352.15, "PBEsol": 102.32, "LDA": 89.57}, {"member": "Sn₂SeTe (Sn and Se above, Sn and Te below)", "note": "In PBEsol and LDA its energies are single points with 20×20 k-points, which is finer than in most cases.", "r²SCAN+rVV10": 101.63, "r²SCAN": 157.49, "PBEsol": 12.83, "LDA": 10.33}]}, {"quantity": "the polar shift along x, in Å", "methods_and_checks": ["Plane-wave PAW DFT in VASP, for free-standing layers with static nuclei, each in its method's own structure. Any values in HSE06 or the RPA are instead single points on the r²SCAN+rVV10 structures. Each layer's type of structure is assumed, and it may never have been made in that form. The layer has two puckered planes, in a rectangular cell of 4 atoms. Its polar shift is the metals' along x (armchair), against the chalcogens that they face across the layer. The barrier is the top of the path over the polar form, with that form's lattice held. A free lattice could instead turn its polar axis by way of the form with the shift along the diagonal, which lies far lower. Polarisations, energies and gaps weren't checked against measurements. r²SCAN+rVV10's polar displacements are 21% off those measured in bulk crystals."], "members": [{"member": "SnTe", "note": "In r²SCAN+rVV10 and r²SCAN its energies are single points with 20×20 k-points, which is finer than in most cases. Its HSE06 values are at 500 eV and 10×10 k-points, which is finer than in most cases.", "r²SCAN+rVV10": 0.221, "r²SCAN": 0.289, "PBEsol": 0.0, "LDA": 0.001}, {"member": "Sn₂STe (Sn and S above, Sn and Te below)", "note": "In LDA its energies are single points with 20×20 k-points, which is finer than in most cases. Its own record lists a doubt.", "r²SCAN+rVV10": 0.455, "r²SCAN": 0.522, "PBEsol": 0.316, "LDA": 0.302}, {"member": "Sn₂SeTe (Sn and Se above, Sn and Te below)", "note": "In PBEsol and LDA its energies are single points with 20×20 k-points, which is finer than in most cases.", "r²SCAN+rVV10": 0.346, "r²SCAN": 0.409, "PBEsol": 0.182, "LDA": 0.171}], "agreement": {"margin": 0.01, "all methods": {"on_each_member's_sign": {"agree": 2, "disagree": 0, "too_close_to_tell": 1}, "on_each_pair's_order": {"agree": 3, "disagree": 0}}, "r²SCAN against r²SCAN+rVV10": {"on_each_member's_sign": {"agree": 3, "disagree": 0}, "on_each_pair's_order": {"agree": 3, "disagree": 0}, "mean_difference": 0.066, "mean_absolute_difference_as_percent_of_the_mean_size": 19.4, "mean_absolute_difference_in_changes_between_members_as_percent_of_their_mean_size": 2.1}, "PBEsol against r²SCAN+rVV10": {"on_each_member's_sign": {"agree": 2, "disagree": 0, "too_close_to_tell": 1}, "on_each_pair's_order": {"agree": 3, "disagree": 0}, "mean_difference": -0.175, "mean_absolute_difference_as_percent_of_the_mean_size": 51.3, "mean_absolute_difference_in_changes_between_members_as_percent_of_their_mean_size": 35.0}, "LDA against r²SCAN+rVV10": {"on_each_member's_sign": {"agree": 2, "disagree": 0, "too_close_to_tell": 1}, "on_each_pair's_order": {"agree": 3, "disagree": 0}, "mean_difference": -0.183, "mean_absolute_difference_as_percent_of_the_mean_size": 53.6, "mean_absolute_difference_in_changes_between_members_as_percent_of_their_mean_size": 28.6}}}, {"quantity": "the gap, in eV", "methods_and_checks": ["Plane-wave PAW DFT in VASP, for free-standing layers with static nuclei, each in its method's own structure. Any values in HSE06 or the RPA are instead single points on the r²SCAN+rVV10 structures. Each layer's type of structure is assumed, and it may never have been made in that form. The layer has two puckered planes, in a rectangular cell of 4 atoms. Its polar shift is the metals' along x (armchair), against the chalcogens that they face across the layer. The barrier is the top of the path over the polar form, with that form's lattice held. A free lattice could instead turn its polar axis by way of the form with the shift along the diagonal, which lies far lower. Polarisations, energies and gaps weren't checked against measurements. r²SCAN+rVV10's polar displacements are 21% off those measured in bulk crystals."], "members": [{"member": "SnTe", "note": "In r²SCAN+rVV10 and r²SCAN its energies are single points with 20×20 k-points, which is finer than in most cases. Its HSE06 values are at 500 eV and 10×10 k-points, which is finer than in most cases.", "r²SCAN+rVV10": 0.918, "r²SCAN": 1.029, "PBEsol": 0.546, "PBEsol with spin–orbit coupling": 0.428, "LDA": 0.502}, {"member": "Sn₂STe (Sn and S above, Sn and Te below)", "note": "In LDA its energies are single points with 20×20 k-points, which is finer than in most cases. Its own record lists a doubt.", "r²SCAN+rVV10": 1.059, "r²SCAN": 1.139, "PBEsol": 0.681, "PBEsol with spin–orbit coupling": 0.577, "LDA": 0.609}, {"member": "Sn₂SeTe (Sn and Se above, Sn and Te below)", "note": "In PBEsol and LDA its energies are single points with 20×20 k-points, which is finer than in most cases.", "r²SCAN+rVV10": 1.024, "r²SCAN": 1.13, "PBEsol": 0.529, "PBEsol with spin–orbit coupling": 0.426, "LDA": 0.459}], "agreement": {"margin": 0.02, "all methods": {"on_each_member's_sign": {"agree": 3, "disagree": 0}, "on_each_pair's_order": {"agree": 1, "disagree": 1, "too_close_to_tell": 1}}, "r²SCAN against r²SCAN+rVV10": {"on_each_member's_sign": {"agree": 3, "disagree": 0}, "on_each_pair's_order": {"agree": 2, "disagree": 0, "too_close_to_tell": 1}, "mean_difference": 0.099, "mean_absolute_difference_as_percent_of_the_mean_size": 9.9, "mean_absolute_difference_in_changes_between_members_as_percent_of_their_mean_size": 22.0}, "PBEsol against r²SCAN+rVV10": {"on_each_member's_sign": {"agree": 3, "disagree": 0}, "on_each_pair's_order": {"agree": 2, "disagree": 0, "too_close_to_tell": 1}, "mean_difference": -0.415, "mean_absolute_difference_as_percent_of_the_mean_size": 41.5, "mean_absolute_difference_in_changes_between_members_as_percent_of_their_mean_size": 87.2}, "PBEsol with spin–orbit coupling against r²SCAN+rVV10": {"on_each_member's_sign": {"agree": 3, "disagree": 0}, "on_each_pair's_order": {"agree": 2, "disagree": 0, "too_close_to_tell": 1}, "mean_difference": -0.523, "mean_absolute_difference_as_percent_of_the_mean_size": 52.3, "mean_absolute_difference_in_changes_between_members_as_percent_of_their_mean_size": 82.3}, "LDA against r²SCAN+rVV10": {"on_each_member's_sign": {"agree": 3, "disagree": 0}, "on_each_pair's_order": {"agree": 2, "disagree": 1}, "mean_difference": -0.477, "mean_absolute_difference_as_percent_of_the_mean_size": 47.7, "mean_absolute_difference_in_changes_between_members_as_percent_of_their_mean_size": 105.7}}}]}